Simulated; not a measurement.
{"series": "A molecule breaks one of a surface atom's bonds (the proton's relay: none; the surface: Si₀.₅Ge₀.₅(100)-(2×1), with one Cl on each dimer atom; the site: 4; the bond: to *Ge (a back bond); the atom's end groups: Cl₂; the atom's bonds to the solid: 2; the earlier steps: 1 × Cl₂)", "what_changes": "the etchant", "about": "These values are gathered from the members' own records, and the series may have further members that aren't given here. A pair of members is compared in the methods that have both. The methods disagree on it if two put it in opposite orders, each by more than any stated margin, and it's otherwise too close to tell if one is within that margin. Signs are counted likewise. A percentage is null where the mean size is within the margin. Agreement between methods doesn't show that they're right.", "quantities": [{"quantity": "the barrier from the lowest earlier minimum on the surface to the saddle, in eV", "methods_and_checks": ["Plane-wave PAW DFT on slabs in VASP 6.6.1, with no zero-point terms. A learned potential proposed the structures, r²SCAN+rVV10 converged them, and any other method is a single point on those. Where 17 saddles from the same search were set against experiments, mostly for small molecules on silicon and metals, r²SCAN+rVV10's energy from the gas was off by 0.38 eV on average (70% of their mean size), and too low in 16. Against seven measured activation energies of eliminations from silanes, halodisilanes and germanes in the gas, r²SCAN+rVV10 with zero-point terms was off by 0.18 eV on average (8%), and missed our mark on the changes between like reactions (0.28 eV off, or about 100% of their mean size). On those molecules ωB97M-V (7%) and CCSD(T) (5%) met our marks. The highest step of one atom's removal didn't predict the measured activation energies of eight whole etches of Si and SiO₂, and missed our mark. Three of those, all by halogens or their atoms, had a stage for which no path to a stable product was found, and the other five were off by 0.8 eV on average (about 80%). These checks, and any counts of repeated searches, are from calculations in our DFT code, another code. The quickest 26 of 28 steps that were searched afresh in both codes had the same sort of outcome, though in one a search found only a part of the path. Their r²SCAN+rVV10 barriers and other energies differed by a mean 0.018 eV (under 2%), and by at most 0.05 eV but for two reaction energies (0.13 and 0.28 eV), whose searches probably found different products. The other 2 weren't compared. RPBE has no dispersion term, so can put a state that dispersion binds, as it does a large adsorbed molecule, far too high. The methods' agreement is therefore also counted without it. A value “on a cluster” is a hybrid's on the slab, corrected to the named method on a cluster that is cut from it, and so isn't independent of that hybrid's."], "members": [{"member": "Cl₂", "note": "Its own record lists a doubt. Its layer is crowded, and the value includes that strain or its relief.", "r²SCAN+rVV10": 0.51, "HSE06-D3(BJ)": 0.62, "rev-vdW-DF2": 0.42, "RPBE": 0.91, "ωB97M-V on a cluster": 0.83}, {"member": "HCl", "note": "Its own record lists a doubt. Its layer is crowded, and the value includes that strain or its relief. A proton is held on the way by the surface's own Cl, so the surface helps this path as a base or a relay would. ", "r²SCAN+rVV10": 1.38, "HSE06-D3(BJ)": 1.44, "rev-vdW-DF2": 1.25, "RPBE": 1.62, "ωB97M-V on a cluster": 1.46}], "agreement": {"margin": 0.03, "all methods but RPBE and ωB97M-V on a cluster": {"on_each_member's_sign": {"agree": 2, "disagree": 0}, "on_each_pair's_order": {"agree": 1, "disagree": 0}}, "all methods": {"on_each_member's_sign": {"agree": 2, "disagree": 0}, "on_each_pair's_order": {"agree": 1, "disagree": 0}}, "HSE06-D3(BJ) against r²SCAN+rVV10": {"on_each_member's_sign": {"agree": 2, "disagree": 0}, "on_each_pair's_order": {"agree": 1, "disagree": 0}, "mean_difference": 0.085, "mean_absolute_difference_as_percent_of_the_mean_size": 9.0, "mean_absolute_difference_in_changes_between_members_as_percent_of_their_mean_size": 5.7}, "rev-vdW-DF2 against r²SCAN+rVV10": {"on_each_member's_sign": {"agree": 2, "disagree": 0}, "on_each_pair's_order": {"agree": 1, "disagree": 0}, "mean_difference": -0.11, "mean_absolute_difference_as_percent_of_the_mean_size": 11.6, "mean_absolute_difference_in_changes_between_members_as_percent_of_their_mean_size": 4.6}, "RPBE against r²SCAN+rVV10": {"on_each_member's_sign": {"agree": 2, "disagree": 0}, "on_each_pair's_order": {"agree": 1, "disagree": 0}, "mean_difference": 0.32, "mean_absolute_difference_as_percent_of_the_mean_size": 33.9, "mean_absolute_difference_in_changes_between_members_as_percent_of_their_mean_size": 18.4}, "ωB97M-V on a cluster against r²SCAN+rVV10": {"on_each_member's_sign": {"agree": 2, "disagree": 0}, "on_each_pair's_order": {"agree": 1, "disagree": 0}, "mean_difference": 0.2, "mean_absolute_difference_as_percent_of_the_mean_size": 21.2, "mean_absolute_difference_in_changes_between_members_as_percent_of_their_mean_size": 27.6}}}, {"quantity": "the largest rise on the whole way from the reactants to the products, any desorption included, in eV", "methods_and_checks": ["Plane-wave PAW DFT on slabs in VASP 6.6.1, with no zero-point terms. A learned potential proposed the structures, r²SCAN+rVV10 converged them, and any other method is a single point on those. Where 17 saddles from the same search were set against experiments, mostly for small molecules on silicon and metals, r²SCAN+rVV10's energy from the gas was off by 0.38 eV on average (70% of their mean size), and too low in 16. Against seven measured activation energies of eliminations from silanes, halodisilanes and germanes in the gas, r²SCAN+rVV10 with zero-point terms was off by 0.18 eV on average (8%), and missed our mark on the changes between like reactions (0.28 eV off, or about 100% of their mean size). On those molecules ωB97M-V (7%) and CCSD(T) (5%) met our marks. The highest step of one atom's removal didn't predict the measured activation energies of eight whole etches of Si and SiO₂, and missed our mark. Three of those, all by halogens or their atoms, had a stage for which no path to a stable product was found, and the other five were off by 0.8 eV on average (about 80%). These checks, and any counts of repeated searches, are from calculations in our DFT code, another code. The quickest 26 of 28 steps that were searched afresh in both codes had the same sort of outcome, though in one a search found only a part of the path. Their r²SCAN+rVV10 barriers and other energies differed by a mean 0.018 eV (under 2%), and by at most 0.05 eV but for two reaction energies (0.13 and 0.28 eV), whose searches probably found different products. The other 2 weren't compared. RPBE has no dispersion term, so can put a state that dispersion binds, as it does a large adsorbed molecule, far too high. The methods' agreement is therefore also counted without it. A value “on a cluster” is a hybrid's on the slab, corrected to the named method on a cluster that is cut from it, and so isn't independent of that hybrid's."], "members": [{"member": "Cl₂", "note": "Its own record lists a doubt. Its layer is crowded, and the value includes that strain or its relief.", "r²SCAN+rVV10": 0.51, "HSE06-D3(BJ)": 0.62, "rev-vdW-DF2": 0.42, "RPBE": 1.13, "ωB97M-V on a cluster": 0.83}, {"member": "HCl", "note": "Its own record lists a doubt. Its layer is crowded, and the value includes that strain or its relief. A proton is held on the way by the surface's own Cl, so the surface helps this path as a base or a relay would. ", "r²SCAN+rVV10": 1.38, "HSE06-D3(BJ)": 1.44, "rev-vdW-DF2": 1.25, "RPBE": 1.69, "ωB97M-V on a cluster": 1.46}], "agreement": {"margin": 0.03, "all methods but RPBE and ωB97M-V on a cluster": {"on_each_member's_sign": {"agree": 2, "disagree": 0}, "on_each_pair's_order": {"agree": 1, "disagree": 0}}, "all methods": {"on_each_member's_sign": {"agree": 2, "disagree": 0}, "on_each_pair's_order": {"agree": 1, "disagree": 0}}, "HSE06-D3(BJ) against r²SCAN+rVV10": {"on_each_member's_sign": {"agree": 2, "disagree": 0}, "on_each_pair's_order": {"agree": 1, "disagree": 0}, "mean_difference": 0.085, "mean_absolute_difference_as_percent_of_the_mean_size": 9.0, "mean_absolute_difference_in_changes_between_members_as_percent_of_their_mean_size": 5.7}, "rev-vdW-DF2 against r²SCAN+rVV10": {"on_each_member's_sign": {"agree": 2, "disagree": 0}, "on_each_pair's_order": {"agree": 1, "disagree": 0}, "mean_difference": -0.11, "mean_absolute_difference_as_percent_of_the_mean_size": 11.6, "mean_absolute_difference_in_changes_between_members_as_percent_of_their_mean_size": 4.6}, "RPBE against r²SCAN+rVV10": {"on_each_member's_sign": {"agree": 2, "disagree": 0}, "on_each_pair's_order": {"agree": 1, "disagree": 0}, "mean_difference": 0.465, "mean_absolute_difference_as_percent_of_the_mean_size": 49.2, "mean_absolute_difference_in_changes_between_members_as_percent_of_their_mean_size": 35.6}, "ωB97M-V on a cluster against r²SCAN+rVV10": {"on_each_member's_sign": {"agree": 2, "disagree": 0}, "on_each_pair's_order": {"agree": 1, "disagree": 0}, "mean_difference": 0.2, "mean_absolute_difference_as_percent_of_the_mean_size": 21.2, "mean_absolute_difference_in_changes_between_members_as_percent_of_their_mean_size": 27.6}}}, {"quantity": "the saddle's energy from the gas, in eV", "methods_and_checks": ["Plane-wave PAW DFT on slabs in VASP 6.6.1, with no zero-point terms. A learned potential proposed the structures, r²SCAN+rVV10 converged them, and any other method is a single point on those. Where 17 saddles from the same search were set against experiments, mostly for small molecules on silicon and metals, r²SCAN+rVV10's energy from the gas was off by 0.38 eV on average (70% of their mean size), and too low in 16. Against seven measured activation energies of eliminations from silanes, halodisilanes and germanes in the gas, r²SCAN+rVV10 with zero-point terms was off by 0.18 eV on average (8%), and missed our mark on the changes between like reactions (0.28 eV off, or about 100% of their mean size). On those molecules ωB97M-V (7%) and CCSD(T) (5%) met our marks. The highest step of one atom's removal didn't predict the measured activation energies of eight whole etches of Si and SiO₂, and missed our mark. Three of those, all by halogens or their atoms, had a stage for which no path to a stable product was found, and the other five were off by 0.8 eV on average (about 80%). These checks, and any counts of repeated searches, are from calculations in our DFT code, another code. The quickest 26 of 28 steps that were searched afresh in both codes had the same sort of outcome, though in one a search found only a part of the path. Their r²SCAN+rVV10 barriers and other energies differed by a mean 0.018 eV (under 2%), and by at most 0.05 eV but for two reaction energies (0.13 and 0.28 eV), whose searches probably found different products. The other 2 weren't compared. RPBE has no dispersion term, so can put a state that dispersion binds, as it does a large adsorbed molecule, far too high. The methods' agreement is therefore also counted without it. A value “on a cluster” is a hybrid's on the slab, corrected to the named method on a cluster that is cut from it, and so isn't independent of that hybrid's."], "members": [{"member": "Cl₂", "note": "Its own record lists a doubt. Its layer is crowded, and the value includes that strain or its relief.", "r²SCAN+rVV10": 0.27, "HSE06-D3(BJ)": 0.38, "rev-vdW-DF2": 0.19, "RPBE": 1.13, "ωB97M-V on a cluster": 0.6}, {"member": "HCl", "note": "Its own record lists a doubt. Its layer is crowded, and the value includes that strain or its relief. A proton is held on the way by the surface's own Cl, so the surface helps this path as a base or a relay would. ", "r²SCAN+rVV10": 1.2, "HSE06-D3(BJ)": 1.25, "rev-vdW-DF2": 1.08, "RPBE": 1.69, "ωB97M-V on a cluster": 1.29}], "agreement": {"margin": 0.03, "all methods but RPBE and ωB97M-V on a cluster": {"on_each_member's_sign": {"agree": 2, "disagree": 0}, "on_each_pair's_order": {"agree": 1, "disagree": 0}}, "all methods": {"on_each_member's_sign": {"agree": 2, "disagree": 0}, "on_each_pair's_order": {"agree": 1, "disagree": 0}}, "HSE06-D3(BJ) against r²SCAN+rVV10": {"on_each_member's_sign": {"agree": 2, "disagree": 0}, "on_each_pair's_order": {"agree": 1, "disagree": 0}, "mean_difference": 0.08, "mean_absolute_difference_as_percent_of_the_mean_size": 10.9, "mean_absolute_difference_in_changes_between_members_as_percent_of_their_mean_size": 6.5}, "rev-vdW-DF2 against r²SCAN+rVV10": {"on_each_member's_sign": {"agree": 2, "disagree": 0}, "on_each_pair's_order": {"agree": 1, "disagree": 0}, "mean_difference": -0.1, "mean_absolute_difference_as_percent_of_the_mean_size": 13.6, "mean_absolute_difference_in_changes_between_members_as_percent_of_their_mean_size": 4.3}, "RPBE against r²SCAN+rVV10": {"on_each_member's_sign": {"agree": 2, "disagree": 0}, "on_each_pair's_order": {"agree": 1, "disagree": 0}, "mean_difference": 0.675, "mean_absolute_difference_as_percent_of_the_mean_size": 91.8, "mean_absolute_difference_in_changes_between_members_as_percent_of_their_mean_size": 39.8}, "ωB97M-V on a cluster against r²SCAN+rVV10": {"on_each_member's_sign": {"agree": 2, "disagree": 0}, "on_each_pair's_order": {"agree": 1, "disagree": 0}, "mean_difference": 0.21, "mean_absolute_difference_as_percent_of_the_mean_size": 28.6, "mean_absolute_difference_in_changes_between_members_as_percent_of_their_mean_size": 25.8}}}, {"quantity": "the adsorption energy, in eV", "methods_and_checks": ["Plane-wave PAW DFT on slabs in VASP 6.6.1, with no zero-point terms. A learned potential proposed the structures, r²SCAN+rVV10 converged them, and any other method is a single point on those. Where 17 saddles from the same search were set against experiments, mostly for small molecules on silicon and metals, r²SCAN+rVV10's energy from the gas was off by 0.38 eV on average (70% of their mean size), and too low in 16. Against seven measured activation energies of eliminations from silanes, halodisilanes and germanes in the gas, r²SCAN+rVV10 with zero-point terms was off by 0.18 eV on average (8%), and missed our mark on the changes between like reactions (0.28 eV off, or about 100% of their mean size). On those molecules ωB97M-V (7%) and CCSD(T) (5%) met our marks. The highest step of one atom's removal didn't predict the measured activation energies of eight whole etches of Si and SiO₂, and missed our mark. Three of those, all by halogens or their atoms, had a stage for which no path to a stable product was found, and the other five were off by 0.8 eV on average (about 80%). These checks, and any counts of repeated searches, are from calculations in our DFT code, another code. The quickest 26 of 28 steps that were searched afresh in both codes had the same sort of outcome, though in one a search found only a part of the path. Their r²SCAN+rVV10 barriers and other energies differed by a mean 0.018 eV (under 2%), and by at most 0.05 eV but for two reaction energies (0.13 and 0.28 eV), whose searches probably found different products. The other 2 weren't compared. RPBE has no dispersion term, so can put a state that dispersion binds, as it does a large adsorbed molecule, far too high. The methods' agreement is therefore also counted without it. A value “on a cluster” is a hybrid's on the slab, corrected to the named method on a cluster that is cut from it, and so isn't independent of that hybrid's."], "members": [{"member": "Cl₂", "note": "Its own record lists a doubt. Its layer is crowded, and the value includes that strain or its relief.", "r²SCAN+rVV10": -0.24, "HSE06-D3(BJ)": -0.24, "rev-vdW-DF2": -0.24, "RPBE": 0.22, "ωB97M-V on a cluster": -0.23}, {"member": "HCl", "note": "Its own record lists a doubt. Its layer is crowded, and the value includes that strain or its relief.", "r²SCAN+rVV10": -0.18, "HSE06-D3(BJ)": -0.19, "rev-vdW-DF2": -0.17, "RPBE": 0.07, "ωB97M-V on a cluster": -0.17}], "agreement": {"margin": 0.03, "all methods but RPBE and ωB97M-V on a cluster": {"on_each_member's_sign": {"agree": 2, "disagree": 0}, "on_each_pair's_order": {"agree": 1, "disagree": 0}}, "all methods": {"on_each_member's_sign": {"agree": 0, "disagree": 2}, "on_each_pair's_order": {"agree": 0, "disagree": 1}}, "HSE06-D3(BJ) against r²SCAN+rVV10": {"on_each_member's_sign": {"agree": 2, "disagree": 0}, "on_each_pair's_order": {"agree": 1, "disagree": 0}, "mean_difference": -0.005, "mean_absolute_difference_as_percent_of_the_mean_size": 2.4, "mean_absolute_difference_in_changes_between_members_as_percent_of_their_mean_size": 16.7}, "rev-vdW-DF2 against r²SCAN+rVV10": {"on_each_member's_sign": {"agree": 2, "disagree": 0}, "on_each_pair's_order": {"agree": 1, "disagree": 0}, "mean_difference": 0.005, "mean_absolute_difference_as_percent_of_the_mean_size": 2.4, "mean_absolute_difference_in_changes_between_members_as_percent_of_their_mean_size": 16.7}, "RPBE against r²SCAN+rVV10": {"on_each_member's_sign": {"agree": 0, "disagree": 2}, "on_each_pair's_order": {"agree": 0, "disagree": 1}, "mean_difference": 0.355, "mean_absolute_difference_as_percent_of_the_mean_size": 169.0, "mean_absolute_difference_in_changes_between_members_as_percent_of_their_mean_size": 350.0}, "ωB97M-V on a cluster against r²SCAN+rVV10": {"on_each_member's_sign": {"agree": 2, "disagree": 0}, "on_each_pair's_order": {"agree": 1, "disagree": 0}, "mean_difference": 0.01, "mean_absolute_difference_as_percent_of_the_mean_size": 4.8, "mean_absolute_difference_in_changes_between_members_as_percent_of_their_mean_size": 0.0}}}, {"quantity": "the reaction energy, in eV", "methods_and_checks": ["Plane-wave PAW DFT on slabs in VASP 6.6.1, with no zero-point terms. A learned potential proposed the structures, r²SCAN+rVV10 converged them, and any other method is a single point on those. Where 17 saddles from the same search were set against experiments, mostly for small molecules on silicon and metals, r²SCAN+rVV10's energy from the gas was off by 0.38 eV on average (70% of their mean size), and too low in 16. Against seven measured activation energies of eliminations from silanes, halodisilanes and germanes in the gas, r²SCAN+rVV10 with zero-point terms was off by 0.18 eV on average (8%), and missed our mark on the changes between like reactions (0.28 eV off, or about 100% of their mean size). On those molecules ωB97M-V (7%) and CCSD(T) (5%) met our marks. The highest step of one atom's removal didn't predict the measured activation energies of eight whole etches of Si and SiO₂, and missed our mark. Three of those, all by halogens or their atoms, had a stage for which no path to a stable product was found, and the other five were off by 0.8 eV on average (about 80%). These checks, and any counts of repeated searches, are from calculations in our DFT code, another code. The quickest 26 of 28 steps that were searched afresh in both codes had the same sort of outcome, though in one a search found only a part of the path. Their r²SCAN+rVV10 barriers and other energies differed by a mean 0.018 eV (under 2%), and by at most 0.05 eV but for two reaction energies (0.13 and 0.28 eV), whose searches probably found different products. The other 2 weren't compared. RPBE has no dispersion term, so can put a state that dispersion binds, as it does a large adsorbed molecule, far too high. The methods' agreement is therefore also counted without it. A value “on a cluster” is a hybrid's on the slab, corrected to the named method on a cluster that is cut from it, and so isn't independent of that hybrid's."], "members": [{"member": "Cl₂", "note": "Its own record lists a doubt. Its layer is crowded, and the value includes that strain or its relief. It's to the lowest product found, which is at another bond or site than the path. The path's own is -2.32 eV in r²SCAN+rVV10.", "r²SCAN+rVV10": -2.63, "HSE06-D3(BJ)": -2.49, "rev-vdW-DF2": -2.44, "RPBE": -1.45}, {"member": "HCl", "note": "Its own record lists a doubt. Its layer is crowded, and the value includes that strain or its relief. It's to the lowest product found, which is at another bond or site than the path. The path's own is -0.79 eV in r²SCAN+rVV10.", "r²SCAN+rVV10": -1.05, "HSE06-D3(BJ)": -0.97, "rev-vdW-DF2": -0.88, "RPBE": -0.29}], "agreement": {"margin": 0.03, "all methods but RPBE": {"on_each_member's_sign": {"agree": 2, "disagree": 0}, "on_each_pair's_order": {"agree": 1, "disagree": 0}}, "all methods": {"on_each_member's_sign": {"agree": 2, "disagree": 0}, "on_each_pair's_order": {"agree": 1, "disagree": 0}}, "HSE06-D3(BJ) against r²SCAN+rVV10": {"on_each_member's_sign": {"agree": 2, "disagree": 0}, "on_each_pair's_order": {"agree": 1, "disagree": 0}, "mean_difference": 0.11, "mean_absolute_difference_as_percent_of_the_mean_size": 6.0, "mean_absolute_difference_in_changes_between_members_as_percent_of_their_mean_size": 3.8}, "rev-vdW-DF2 against r²SCAN+rVV10": {"on_each_member's_sign": {"agree": 2, "disagree": 0}, "on_each_pair's_order": {"agree": 1, "disagree": 0}, "mean_difference": 0.18, "mean_absolute_difference_as_percent_of_the_mean_size": 9.8, "mean_absolute_difference_in_changes_between_members_as_percent_of_their_mean_size": 1.3}, "RPBE against r²SCAN+rVV10": {"on_each_member's_sign": {"agree": 2, "disagree": 0}, "on_each_pair's_order": {"agree": 1, "disagree": 0}, "mean_difference": 0.97, "mean_absolute_difference_as_percent_of_the_mean_size": 52.7, "mean_absolute_difference_in_changes_between_members_as_percent_of_their_mean_size": 26.6}}}]}